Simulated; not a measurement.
{"formula": "PdAgAu4", "space_group": "C2/m", "property": "Mössbauer parameters", "of": {"nucleus": "197Au"}, "method": {"name": "r²SCAN", "program": "dft", "known_error": "Those of linear gold(I) were 11 to 38% too small, and those of square-planar gold(III) up to 1.9 mm/s off, most of all where the measured one is near zero."}, "notes": ["Spin–orbit coupling is left out, which can move the gradients at and beside Au. In our tests it moved some heavy elements' by next to nothing, and Bi's in Bi₂Se₃ by over half."], "caution": "Some of these results are doubtful; see the notes after them.", "values": {"sites": {"Au1": {"isomer_shift_mm_per_s": null, "quadrupole_splitting_mm_per_s": -0.41, "Vzz_1e21_V_per_m2": -3.88, "asymmetry": 0.18, "Vzz_axis": "towards a neighbouring Au"}, "Au2": {"isomer_shift_mm_per_s": null, "quadrupole_splitting_mm_per_s": -0.09, "Vzz_1e21_V_per_m2": -0.86, "asymmetry": 0.48, "Vzz_axis": "along its bonds to Ag and Au"}}}, "structure": {"cell": {"a": 7.613, "b": 4.83, "c": 5.651, "beta": 98.1}, "sites": [["Pd", "2a", 0, 0, 0], ["Ag", "2c", 0, 0, 0.5], ["Au", "4i", 0.3325, 0, 0.3285], ["Au", "4i", 0.3329, 0, 0.8322]], "relaxed_in": "r²SCAN", "starting_structure": "a calculated one from the Alexandria database"}, "ground_state": {"method": "r²SCAN", "program": "dft", "energy_above_hull_meV_per_atom": 25, "magnetic_order": "none"}, "notes_on_the_results": {"notes": ["The parameters are for atoms at rest. Velocities are for the γ ray of 77.3 keV. The splitting has the sign of eQVzz, for the ground level's tabulated quadrupole moment Q of +547 mb (Stone, IAEA, INDC(NDS)-0833, 2021). A site's number counts its element's sites in the structure's order.", "At Au1 the isomer shift comes out as 0.00 mm/s.", "At Au1, a coarser mesh of k-points changes the quadrupole splitting by 0.02 mm/s.", "At Au2 the isomer shift comes out as +0.21 mm/s.", "At Au2, a coarser mesh of k-points changes the quadrupole splitting by 0.02 mm/s.", "By Löwdin's projections in the DFT code, Au1's d orbitals hold 9.78 electrons, and dxy + dx²−y² − (dxz + dyz)/2 − dz² is +0.01, with z along the axis of Vzz; Au2's d orbitals hold 9.76 electrons, and dxy + dx²−y² − (dxz + dyz)/2 − dz² is 0.00, with z along the axis of Vzz. These counts move charge from anions to cations, so they compare only between sites with like neighbours, and to about 0.03 electron. A positive imbalance makes Vzz more positive, but uneven p orbitals, which aren't counted, often outweigh it.", "The isomer shift is against a source in Pt, from the density at the nucleus by a straight line that is fitted to the measured shifts of 12 sites. It misses those by nearly a fifth of their range, so the shift isn't given as a value."]}, "run_times": {"this_property": ["r²SCAN single point with electric field gradients (6 atoms, 3,888 k-points): 77 s on 16 vCPUs (Intel Xeon).", "r²SCAN single point with electric field gradients on a coarser k-mesh as a check (6 atoms, 1,960 k-points): 1.8 min on 4 vCPUs (Intel Xeon).", "r²SCAN single point (6 atoms, 972 k-points): 90 s on 4 vCPUs (Intel Xeon).", "Together these used 34 vCPU-minutes."]}}